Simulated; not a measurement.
{"formula": "Sr3NiOs2O9", "space_group": "P-3m1", "property": "Bader charges", "method": {"name": "r²SCAN+U (U = 2.4 eV on Ni), with Bader's analysis of the density", "program": "our DFT code", "known_error": "In our tests on over 100 crystals, our DFT code's and VASP's mean charges of an element differed by 0.01 e in the median, and by about 0.3 e at most, in perchlorates, where our DFT code's match a calculation with all the electrons."}, "notes": ["A Bader charge is not an oxidation state: in a salt it's usually smaller, and in an alloy it also counts how the atoms share the space.", "Our own script averages the atoms' charges, and gives any maximum of the density on a bond between two like atoms of a non-metal or metalloid to those atoms.", "The values leave out spin–orbit coupling.", "The remaining notes are on the crystal's structure and ground state.", "With spin–orbit coupling a gap in r²SCAN+U is usually too narrow, so it needn't be nearer the real one than the gap without.", "The magnetic orders were compared without spin–orbit coupling, which is strong on Os, and can change which is lowest.", "r²SCAN+U can choose the wrong magnetic order, or give one to a crystal that really has none."], "caution": "The crystal's structure or ground state is in some doubt; see the notes after the results.", "values": {"mean_charges_e": {"Sr": 1.65, "Ni": 1.42, "Os": 2.32, "O": -1.22}, "mean_basin_volumes_Å3": {"Sr": 15.9, "Ni": 8.1, "Os": 10.3, "O": 12.0}}, "structure": {"cell": {"a": 5.576, "c": 6.844}, "sites": [["Sr", "1a", 0, 0, 0], ["Sr", "2d", "1/3", "2/3", 0.348], ["Ni", "1b", 0, 0, 0.5], ["Os", "2d", "1/3", "2/3", 0.8331], ["O", "3e", 0.5, 0, 0], ["O", "6i", 0.1708, 0.8292, 0.6729]], "relaxed_in": "r²SCAN+U (U = 2.4 eV on Ni)", "starting_structure": "a calculated one from the Alexandria database"}, "ground_state": {"method": "r²SCAN+U", "program": "our DFT code", "energy_above_hull_meV_per_atom": 0, "magnetic_order": "antiferromagnetic"}, "notes_on_the_results": {"notes": ["The remaining notes are on the crystal's structure and ground state.", "The ground state's band edges weren't searched for again with spin–orbit coupling, so its gap with that may be too wide.", "The crystal has moments on Os, which has no U, and in our tests on such compounds the gap in r²SCAN+U was typically a third of HSE06's."]}, "run_times": {"this_property": ["Our DFT code, r²SCAN+U single point with Bader charges (30 atoms, 144 k-points, spin-polarised): 39 s on 16 vCPUs (Intel Xeon)."]}}